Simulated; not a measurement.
{"formula": "CsBaPuCl6", "space_group": "P-31c", "property": "orbital make-up of the electronic states", "method": {"name": "r²SCAN+U (U = 1 eV on Pu), with Löwdin's projections of the states", "program": "dft", "known_error": "We haven't tested it with a U on an f shell, and without a U another choice of orbitals often changes a share by 10 to 60% of itself, and typically moves a centre by 0.1 eV, or by 0.3 for an early metal's d and 0.7 for a metal's p."}, "notes": ["The DFT code projects the states on free atoms' orbitals, made orthogonal by Löwdin's method, and our own script averages over energy, so counts and shares are approximate.", "A shell's centre is the mean energy of the middle 80% of its filled states, over all its element's atoms, and its marks are the means around their 10% and 90% points. Its count includes its share of the bonds, so a formally empty shell has one too.", "Energies are from the valence-band top, and states are counted down to −12 eV, or −17 for Cs 5p, Ba 5p, Pu 6d and Cl 3p. A shell may have gaps between its marks, so its centre is a mean and needn't be a level. Weight in a distant band can pull a mark far out, and the centre too.", "The U lowers the filled states of the shell that it acts on and raises the empty ones, so these figures depend on its size.", "In reality the 5f states of Pu are much changed by spin–orbit coupling and by correlation, which are left out, so their figures are only a rough guide.", "The shares of the highest filled and the lowest empty state are means over any states that are degenerate with them. Those within 0.3 eV can differ, since a flatter band nearby can outweigh that state.", "The rest of the states lies in shells that aren't named, such as most elements' outer s, or in no orbital, as between the atoms. Most metals' empty p shells aren't projected on, so their neighbours' counts and shares take in part of that weight.", "The empty d shell of Ba is projected on for the shares, and not for the counts.", "The empty d shell of Cs isn't projected on, so the other atoms' shares take in part of that weight.", "The d shells of Ba and Pu are wide enough to take in part of the neighbours' states, so their weight in the filled states can be too high.", "These states are calculated without spin–orbit coupling, which would split Ba 5p and Cs 5p.", "The remaining notes are on the crystal's structure and ground state.", "With spin–orbit coupling a gap in r²SCAN+U is usually too narrow, so it needn't be nearer the real one than the gap without.", "r²SCAN+U can choose the wrong magnetic order, or give one to a crystal that really has none."], "caution": "The crystal's structure or ground state is in some doubt; see the notes after the results.", "structure": {"cell": {"a": 7.81, "c": 13.958}, "sites": [["Cs", "2b", 0, 0, 0], ["Ba", "2c", "1/3", "2/3", 0.25], ["Pu", "2d", "2/3", "1/3", 0.25], ["Cl", "12i", 0.0316, 0.3881, 0.6401]], "relaxed_in": "r²SCAN+U (U = 1 eV on Pu)", "starting_structure": "a calculated one from the Alexandria database"}, "values": {"filled_shells": {"Cs 5p": {"electrons_per_atom": 6.0, "centre_eV": -7.49, "lower_mark_eV": -7.5, "upper_mark_eV": -7.5}, "Ba 5p": {"electrons_per_atom": 6.0, "centre_eV": -12.11, "lower_mark_eV": -12.7, "upper_mark_eV": -12.1}, "Pu 6d": {"electrons_per_atom": 1.8, "centre_eV": null, "lower_mark_eV": null, "upper_mark_eV": -2.7}, "Pu 5f": {"electrons_per_atom": 5.2, "centre_eV": -0.55, "lower_mark_eV": -2.3, "upper_mark_eV": 0.0}, "Cl 3p": {"electrons_per_atom": 5.6, "centre_eV": -2.63, "lower_mark_eV": -3.4, "upper_mark_eV": -2.1}}, "shares_within_0.3_eV_of_the_valence_band_top_percent": {"Pu 5f": 92, "Cl 3p": 7, "the rest": 1}, "shares_within_0.3_eV_of_the_conduction_band_bottom_percent": {"Pu 5f": 92, "Cl 3p": 6, "the rest": 1}, "shares_of_the_highest_filled_state_percent": {"Pu 5f": 99, "Cl 3p": 1}, "shares_of_the_lowest_empty_state_percent": {"Pu 5f": 93, "Cl 3p": 4, "Ba 5d": 1, "the rest": 2}, "other_spins_edge_below_the_valence_band_top_eV": 1.97, "other_spins_edge_above_the_conduction_band_bottom_eV": 1.67, "top_and_bottom_have_opposite_spins": false}, "ground_state": {"method": "r²SCAN+U", "program": "dft", "energy_above_hull_meV_per_atom": 52, "magnetic_order": "ferromagnetic", "kind_of_order_is_decided_in_this_method": false}, "notes_on_the_results": {"notes": ["Part of Pu 6d lies far down, among the s bands, which pull its lower mark down to −14.9 eV, and can pull its centre too, which comes out at −5.75 eV, so neither is given as a value.", "The highest energy at which Cs 5p holds most of the states is −7.45 eV, and the next band begins 3.65 eV above that. The highest energy at which Ba 5p holds most of the states is −12.05 eV, and the next band begins 4.50 eV above that.", "The remaining notes are on the crystal's structure and ground state.", "The ground state's moments on plutonium are the spins alone, without the orbital moments that spin–orbit coupling brings. The real moments on plutonium, and their order, may be quite different, or they may vanish.", "The magnetic order is undecided, since the lowest states are too close to rank with confidence. The spins lie 7.8 Å or more apart and hardly couple, so they would be paramagnetic at all but the lowest temperatures.", "An order of the f orbitals strains the crystal by up to 0.4% and shifts atoms by up to 0.04 Å, which is averaged out in the structure that is given.", "The electrons with a U may settle in several states, and this is the lowest that a search found in this cell."]}, "run_times": {"this_property": ["r²SCAN+U single point with density of states, 2 runs (18 atoms, 48 k-points, 256-point k-mesh for the density of states, spin-polarised): 3.2 to 4.0 min each on 16 vCPUs (Intel Xeon).", "Of these, the runs added for the analysis of the shells (methods run: r²SCAN+U) used 52 vCPU-minutes.", "Of these, the runs added for the analysis of the band edges (methods run: r²SCAN+U) used 64 vCPU-minutes.", "A calculation may also rest on runs that weren't added for it."]}}